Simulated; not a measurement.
{"material": "amorphous Ta₀.₈Si₀.₂O₂.₄ on Ga₂AsSb", "family": "amorphous insulators on silicon, germanium and other cubic channels", "design": {"channel": "Ga2AsSb", "host": "Ta", "guest": "Si", "share": 0.2, "nitrogen": 0}, "what": "one periodic stack of amorphous Ta₀.₈Si₀.₂O₂.₄ and Ga₂AsSb(001), with two interfaces", "formula": "Ga48Ta32As20O108Sb20Si8", "method": "A stack is periodic, with two abrupt interfaces on Ga₂AsSb(001), and has no native oxide, interlayer, hydrogen or fixed charge. Both of the channel's faces end in Ga. The insulator has just enough extra anions to take the electrons of the faces' cut bonds. The channel is an unstrained, ordered cell of eight atoms, and not a random alloy. The insulator was melted and quenched between the faces by the learned potential PET-MAD, with every mass set to 25 u, under restraints that keep the channel whole, its back bonds free of anions, the anions apart and the film unpolarised. Then r²SCAN relaxed it for up to about eight steps at one k-point, with the channel's inner planes held, and lined up the two sides by the potentials at their atoms. The insulator's edges are medians over 6 cells of the glass alone, which PET-MAD quenched and r²SCAN relaxed. They are from PBE0 with 1/ε∞ of exact exchange, in one snapshot of PET-MAD's zero-point and 300 K vibrations. The channel's edges are HSE06's at r²SCAN's lattice, with the valence edge raised as spin–orbit coupling raises r²SCAN's. The code is our DFT code, but for the channel's lattice and spin–orbit shift and the glass's ε∞, which are VASP's.", "check_against_measurements": {"summary": "This method failed its check, against internal photoemission from one group on 12 channels and photoemission from seven groups on silicon. Between channels, a change in the insulator's conduction edge over the channel's valence edge was 0.68 eV off (root mean square), where 0.5 was allowed and predicting no change gives 0.70. A change of insulator was 0.69 eV off for electrons, against 0.64, and 0.87 for holes, against 0.92. Without silica, both were about twice as far off as predicting no change. Against internal photoemission, the conduction edges of insulators other than silica lay 0.5 eV too low on silicon, on average, and 0.5 eV too high on germanium. Barriers for holes were 0.7 eV too high on average, and Al₂O₃'s and HfO₂'s on silicon 0.9 to 2.3 eV too high. Nine of the alloy channels weren't compared, SiGe among them. The channel's gap, which the barrier for electrons subtracts, is unchecked, as are the density, the permittivity and the bonds.", "properties": {}}, "caveats": ["The potential feels no long-range field, and it sets where the ions near the interface end up, and so the interface's dipole. Melting eight pairs again in r²SCAN moved their mean barriers by up to 0.7 eV, and the standard errors leave that out.", "A stack has a gap if r²SCAN gives it over 0.3 eV at its one k-point. The others are averaged in, and the mean is unsound if they are the majority.", "By our own rule, a cell is partly crystallised if its cations' strongest Bragg peak is over half a perfect crystal's. Glassy ones have 0.15 to 0.4 of it, and some lie between.", "The hybrid's gaps of these glasses can miss those of real films by about 2 eV either way. Silica's is 9.9 eV against a measured 8.9 (Afanas'ev and Stesmans, 2000)."], "this_stack": {"electron_barrier_ev": 1.851, "hole_barrier_ev": 3.797, "r2scan_gap_at_one_k_point_ev": 1.119}, "mean_of_all_stacks": {"electron_barrier_ev": 1.626, "hole_barrier_ev": 4.023, "percent_with_a_gap": 100.0}, "partly_crystallised": false, "strongest_bragg_peak_of_the_cations": 0.298, "mean_atom_of_the_channel_faces": {"bonds_to_insulator_anions": 2.062, "bonds_to_insulator_cations": 0.062, "bonds_along_the_face": 0.0, "share_with_under_four_bonds": 0.062}, "largest_force_left_ev_angstrom": 0.074, "quench_ps": 13.8, "structure_from_learned_potential": {"lattice_angstrom": [[11.814, 0.0, 0.0], [0.0, 11.814, 0.0], [0.0, 0.0, 34.052]], "sites_fractional": [["Ga", 0.0077, 0.9843, 0.4174], ["Ga", 0.2496, 0.2716, 0.4322], ["Ga", 0.9873, 0.4641, 0.4287], ["Ga", 0.2613, 0.7825, 0.4248], ["Ga", 0.4298, 0.984, 0.456], ["Ga", 0.7679, 0.3001, 0.4336], ["Ga", 0.5701, 0.5503, 0.4366], ["Ga", 0.7393, 0.7742, 0.4321], ["As", 0.1199, 0.3654, 0.3858], ["Sb", 0.3804, 0.1215, 0.3959], ["As", 0.1343, 0.8741, 0.378], ["Sb", 0.3902, 0.6271, 0.3941], ["As", 0.637, 0.3964, 0.3891], ["Sb", 0.8608, 0.1271, 0.3923], ["As", 0.6076, 0.8801, 0.3905], ["Sb", 0.8833, 0.6364, 0.3944], ["Ga", 0.0032, 0.2409, 0.346], ["Ga", 0.2525, 0.0134, 0.3446], ["Ga", 0.0071, 0.7447, 0.344], ["Ga", 0.2431, 0.5003, 0.3487], ["Ga", 0.5123, 0.2531, 0.3496], ["Ga", 0.732, 0.9926, 0.3479], ["Ga", 0.5141, 0.7514, 0.3464], ["Ga", 0.7531, 0.5156, 0.3465], ["As", 0.125, 0.125, 0.3036], ["Sb", 0.375, 0.375, 0.3036], ["As", 0.125, 0.625, 0.3036], ["Sb", 0.375, 0.875, 0.3036], ["As", 0.625, 0.125, 0.3036], ["Sb", 0.875, 0.375, 0.3036], ["As", 0.625, 0.625, 0.3036], ["Sb", 0.875, 0.875, 0.3036], ["Ga", 0.0087, 0.0, 0.2602], ["Ga", 0.2413, 0.25, 0.2602], ["Ga", 0.0087, 0.5, 0.2602], ["Ga", 0.2413, 0.75, 0.2602], ["Ga", 0.5087, 0.0, 0.2602], ["Ga", 0.7413, 0.25, 0.2602], ["Ga", 0.5087, 0.5, 0.2602], ["Ga", 0.7413, 0.75, 0.2602], ["As", 0.125, 0.375, 0.2168], ["Sb", 0.375, 0.125, 0.2168], ["As", 0.125, 0.875, 0.2168], ["Sb", 0.375, 0.625, 0.2168], ["As", 0.625, 0.375, 0.2168], ["Sb", 0.875, 0.125, 0.2168], ["As", 0.625, 0.875, 0.2168], ["Sb", 0.875, 0.625, 0.2168], ["Ga", 0.0087, 0.25, 0.1735], ["Ga", 0.2413, 0.0, 0.1735], ["Ga", 0.0087, 0.75, 0.1735], ["Ga", 0.2413, 0.5, 0.1735], ["Ga", 0.5087, 0.25, 0.1735], ["Ga", 0.7413, 0.0, 0.1735], ["Ga", 0.5087, 0.75, 0.1735], ["Ga", 0.7413, 0.5, 0.1735], ["As", 0.125, 0.125, 0.1301], ["Sb", 0.375, 0.375, 0.1301], ["As", 0.125, 0.625, 0.1301], ["Sb", 0.375, 0.875, 0.1301], ["As", 0.625, 0.125, 0.1301], ["Sb", 0.875, 0.375, 0.1301], ["As", 0.625, 0.625, 0.1301], ["Sb", 0.875, 0.875, 0.1301], ["Ga", 0.9975, 0.016, 0.0872], ["Ga", 0.2502, 0.2385, 0.088], ["Ga", 0.9997, 0.5089, 0.0865], ["Ga", 0.236, 0.754, 0.0882], ["Ga", 0.5095, 0.0018, 0.0853], ["Ga", 0.7443, 0.2474, 0.0846], ["Ga", 0.5063, 0.5064, 0.0869], ["Ga", 0.7483, 0.7437, 0.0847], ["As", 0.1208, 0.3706, 0.0532], ["Sb", 0.3669, 0.1096, 0.0412], ["As", 0.1197, 0.8868, 0.0497], ["Sb", 0.3667, 0.6318, 0.0435], ["As", 0.6302, 0.3887, 0.0443], ["Sb", 0.8608, 0.1154, 0.037], ["As", 0.6348, 0.8729, 0.0433], ["Sb", 0.8781, 0.6279, 0.0349], ["Ga", 0.9894, 0.2771, 0.0093], ["Ga", 0.2148, 0.9597, 0.9911], ["Ga", 0.9876, 0.8086, 0.0012], ["Ga", 0.2399, 0.4771, 0.0107], ["Ga", 0.4781, 0.2806, 0.015], ["Ga", 0.7491, 0.9468, 0.983], ["Ga", 0.5266, 0.7351, 0.0032], ["Ga", 0.7297, 0.5058, 0.9908], ["O", 0.5701, 0.6539, 0.8898], ["O", 0.0316, 0.7475, 0.6016], ["Ta", 0.9347, 0.617, 0.863], ["Ta", 0.6891, 0.9259, 0.5087], ["Ta", 0.6374, 0.1148, 0.5955], ["O", 0.4124, 0.0975, 0.4937], ["O", 0.3274, 0.9689, 0.6375], ["Si", 0.3938, 0.4237, 0.4884], ["O", 0.1503, 0.2568, 0.8462], ["Ta", 0.1477, 0.8741, 0.5009], ["O", 0.6476, 0.2342, 0.9052], ["O", 0.7024, 0.8975, 0.6937], ["O", 0.7076, 0.0424, 0.5458], ["Ta", 0.9951, 0.7051, 0.5504], ["O", 0.4356, 0.8416, 0.7547], ["O", 0.0758, 0.1183, 0.9012], ["O", 0.6353, 0.9385, 0.7713], ["O", 0.5632, 0.3752, 0.7717], ["Ta", 0.4439, 0.1936, 0.6966], ["O", 0.6649, 0.0483, 0.8611], ["Si", 0.5247, 0.628, 0.9334], ["O", 0.3625, 0.9288, 0.977], ["Ta", 0.4708, 0.9241, 0.9368], ["O", 0.7085, 0.2315, 0.6287], ["Si", 0.5231, 0.2141, 0.9215], ["O", 0.3569, 0.3747, 0.9985], ["O", 0.4372, 0.2825, 0.8926], ["O", 0.9027, 0.3962, 0.9899], ["O", 0.2537, 0.6888, 0.7668], ["O", 0.6448, 0.6067, 0.5702], ["O", 0.3316, 0.2137, 0.6522], ["O", 0.8963, 0.4895, 0.8306], ["O", 0.5692, 0.1708, 0.731], ["O", 0.7099, 0.8372, 0.8379], ["O", 0.2856, 0.42, 0.8829], ["O", 0.7583, 0.4526, 0.9399], ["O", 0.724, 0.1443, 0.791], ["O", 0.7568, 0.2673, 0.7081], ["Ta", 0.6523, 0.6928, 0.8432], ["O", 0.1013, 0.5092, 0.4629], ["Si", 0.3593, 0.9298, 0.6835], ["O", 0.2147, 0.6675, 0.904], ["O", 0.071, 0.9613, 0.4643], ["O", 0.2577, 0.8549, 0.7011], ["Ta", 0.3767, 0.1072, 0.6156], ["O", 0.6106, 0.6166, 0.9723], ["O", 0.1723, 0.7349, 0.5349], ["Ta", 0.3746, 0.4058, 0.77], ["O", 0.6917, 0.7872, 0.5329], ["O", 0.4923, 0.0773, 0.575], ["O", 0.6192, 0.6961, 0.7329], ["O", 0.4612, 0.7447, 0.9489], ["O", 0.1208, 0.6819, 0.6735], ["O", 0.9758, 0.4918, 0.9042], ["O", 0.6784, 0.7591, 0.6343], ["Ta", 0.98, 0.7467, 0.6552], ["O", 0.106, 0.5799, 0.8342], ["O", 0.934, 0.2657, 0.8213], ["O", 0.2064, 0.2235, 0.4833], ["O", 0.9971, 0.7151, 0.9041], ["O", 0.6364, 0.2544, 0.5586], ["Ta", 0.1394, 0.5281, 0.7749], ["O", 0.1574, 0.0932, 0.9738], ["O", 0.2405, 0.4557, 0.7403], ["O", 0.2913, 0.1807, 0.5735], ["O", 0.276, 0.4822, 0.8092], ["O", 0.2147, 0.9988, 0.5276], ["Ta", 0.0109, 0.8855, 0.8124], ["O", 0.8709, 0.6338, 0.6528], ["O", 0.689, 0.5838, 0.802], ["Si", 0.3372, 0.951, 0.8652], ["O", 0.0631, 0.0502, 0.8152], ["O", 0.6768, 0.4762, 0.7112], ["Ta", 0.9, 0.3851, 0.9332], ["Ta", 0.6103, 0.343, 0.5159], ["O", 0.5212, 0.1219, 0.6434], ["Ta", 0.3022, 0.2469, 0.8591], ["Ta", 0.6824, 0.3469, 0.6667], ["Ta", 0.0147, 0.1556, 0.8502], ["O", 0.4446, 0.517, 0.9317], ["O", 0.6667, 0.2616, 0.4747], ["O", 0.0634, 0.5587, 0.5393], ["Si", 0.7378, 0.8809, 0.6482], ["O", 0.8719, 0.8627, 0.974], ["O", 0.4634, 0.9124, 0.8802], ["Ta", 0.7656, 0.1262, 0.8966], ["O", 0.3111, 0.5189, 0.5083], ["Ta", 0.3703, 0.7616, 0.7963], ["Ta", 0.7296, 0.9881, 0.8132], ["Ta", 0.3481, 0.3875, 0.9401], ["Ta", 0.7371, 0.6274, 0.522], ["O", 0.7874, 0.8931, 0.4668], ["Ta", 0.1715, 0.5929, 0.5002], ["O", 0.8858, 0.376, 0.4529], ["O", 0.4385, 0.3241, 0.518], ["O", 0.265, 0.9072, 0.9028], ["O", 0.3248, 0.0877, 0.8586], ["O", 0.5548, 0.93, 0.4822], ["O", 0.8718, 0.2559, 0.9], ["O", 0.6154, 0.9044, 0.9547], ["O", 0.1142, 0.8465, 0.9626], ["O", 0.2492, 0.245, 0.9244], ["O", 0.6716, 0.6513, 0.4653], ["O", 0.3494, 0.6601, 0.8428], ["O", 0.4872, 0.0859, 0.9308], ["O", 0.8751, 0.0645, 0.8585], ["O", 0.5209, 0.4786, 0.4824], ["O", 0.5318, 0.3274, 0.6728], ["Si", 0.9107, 0.3864, 0.8008], ["O", 0.0843, 0.879, 0.8628], ["O", 0.1602, 0.7287, 0.4643], ["O", 0.8702, 0.9419, 0.7927], ["O", 0.3112, 0.8873, 0.8239], ["O", 0.8496, 0.6402, 0.5737], ["O", 0.4827, 0.8691, 0.6829], ["O", 0.3698, 0.2894, 0.7318], ["O", 0.0583, 0.6315, 0.7456], ["O", 0.7955, 0.3708, 0.7759], ["O", 0.3773, 0.0492, 0.7067], ["O", 0.8714, 0.8653, 0.6413], ["O", 0.7751, 0.059, 0.9438], ["Ta", 0.1295, 0.8024, 0.909], ["O", 0.0046, 0.8344, 0.7029], ["O", 0.3447, 0.387, 0.4469], ["Ta", 0.2441, 0.5631, 0.8624], ["O", 0.4523, 0.5467, 0.757], ["O", 0.4971, 0.2923, 0.9595], ["Ta", 0.6138, 0.542, 0.7547], ["O", 0.0263, 0.4163, 0.7759], ["O", 0.7092, 0.4752, 0.6331], ["O", 0.102, 0.8536, 0.7711], ["O", 0.3058, 0.8865, 0.4638], ["O", 0.0402, 0.2741, 0.955], ["Ta", 0.287, 0.1402, 0.52], ["Si", 0.1322, 0.1796, 0.9391], ["O", 0.884, 0.6653, 0.5054], ["O", 0.7169, 0.4647, 0.5176], ["O", 0.9487, 0.7389, 0.8252], ["O", 0.5238, 0.726, 0.8114], ["Ta", 0.6818, 0.2619, 0.7581], ["O", 0.3705, 0.2919, 0.8124], ["O", 0.2224, 0.4717, 0.956], ["Ta", 0.5821, 0.8486, 0.728], ["Ta", 0.7386, 0.6223, 0.6153], ["Ta", 0.1381, 0.7637, 0.7225], ["O", 0.0035, 0.852, 0.5264], ["O", 0.785, 0.6423, 0.8733], ["O", 0.6943, 0.984, 0.6207]]}, "structure_after_r2scan": {"lattice_angstrom": [[11.814, 0.0, 0.0], [0.0, 11.814, 0.0], [0.0, 0.0, 34.052]], "sites_fractional": [["Ga", 0.0035, 0.9832, 0.4193], ["Ga", 0.245, 0.2677, 0.4327], ["Ga", 0.9818, 0.4608, 0.4306], ["Ga", 0.25, 0.7779, 0.4242], ["Ga", 0.4208, 0.9784, 0.4535], ["Ga", 0.7657, 0.295, 0.4333], ["Ga", 0.5591, 0.5443, 0.4372], ["Ga", 0.7306, 0.7708, 0.4312], ["As", 0.115, 0.3639, 0.3869], ["Sb", 0.3739, 0.1205, 0.3954], ["As", 0.1264, 0.8737, 0.3779], ["Sb", 0.3847, 0.6262, 0.3946], ["As", 0.633, 0.3951, 0.3901], ["Sb", 0.8576, 0.1241, 0.3927], ["As", 0.6028, 0.8796, 0.3893], ["Sb", 0.8803, 0.6345, 0.3961], ["Ga", 0.001, 0.2385, 0.346], ["Ga", 0.249, 0.011, 0.3443], ["Ga", 0.0022, 0.7407, 0.344], ["Ga", 0.2403, 0.4975, 0.349], ["Ga", 0.5102, 0.2508, 0.3496], ["Ga", 0.7306, 0.9905, 0.3472], ["Ga", 0.5101, 0.7481, 0.3459], ["Ga", 0.7509, 0.514, 0.347], ["As", 0.125, 0.125, 0.3036], ["Sb", 0.375, 0.375, 0.3036], ["As", 0.125, 0.625, 0.3036], ["Sb", 0.375, 0.875, 0.3036], ["As", 0.625, 0.125, 0.3036], ["Sb", 0.875, 0.375, 0.3036], ["As", 0.625, 0.625, 0.3036], ["Sb", 0.875, 0.875, 0.3036], ["Ga", 0.0087, 0.0, 0.2602], ["Ga", 0.2413, 0.25, 0.2602], ["Ga", 0.0087, 0.5, 0.2602], ["Ga", 0.2413, 0.75, 0.2602], ["Ga", 0.5087, 0.0, 0.2602], ["Ga", 0.7413, 0.25, 0.2602], ["Ga", 0.5087, 0.5, 0.2602], ["Ga", 0.7413, 0.75, 0.2602], ["As", 0.125, 0.375, 0.2168], ["Sb", 0.375, 0.125, 0.2168], ["As", 0.125, 0.875, 0.2168], ["Sb", 0.375, 0.625, 0.2168], ["As", 0.625, 0.375, 0.2168], ["Sb", 0.875, 0.125, 0.2168], ["As", 0.625, 0.875, 0.2168], ["Sb", 0.875, 0.625, 0.2168], ["Ga", 0.0087, 0.25, 0.1735], ["Ga", 0.2413, 0.0, 0.1735], ["Ga", 0.0087, 0.75, 0.1735], ["Ga", 0.2413, 0.5, 0.1735], ["Ga", 0.5087, 0.25, 0.1735], ["Ga", 0.7413, 0.0, 0.1735], ["Ga", 0.5087, 0.75, 0.1735], ["Ga", 0.7413, 0.5, 0.1735], ["As", 0.125, 0.125, 0.1301], ["Sb", 0.375, 0.375, 0.1301], ["As", 0.125, 0.625, 0.1301], ["Sb", 0.375, 0.875, 0.1301], ["As", 0.625, 0.125, 0.1301], ["Sb", 0.875, 0.375, 0.1301], ["As", 0.625, 0.625, 0.1301], ["Sb", 0.875, 0.875, 0.1301], ["Ga", 0.9976, 0.0135, 0.0866], ["Ga", 0.2462, 0.2425, 0.0891], ["Ga", 0.0001, 0.507, 0.0864], ["Ga", 0.2366, 0.753, 0.0869], ["Ga", 0.5127, 0.9973, 0.0882], ["Ga", 0.7471, 0.2453, 0.0842], ["Ga", 0.5023, 0.51, 0.0856], ["Ga", 0.7528, 0.7388, 0.0863], ["As", 0.1223, 0.3713, 0.052], ["Sb", 0.3751, 0.1136, 0.0453], ["As", 0.1131, 0.8805, 0.0484], ["Sb", 0.3699, 0.6378, 0.039], ["As", 0.6289, 0.3888, 0.044], ["Sb", 0.8602, 0.1125, 0.0357], ["As", 0.6324, 0.8678, 0.0483], ["Sb", 0.8745, 0.6224, 0.0344], ["Ga", 0.9909, 0.2745, 0.0094], ["Ga", 0.2328, 0.9894, 0.0044], ["Ga", 0.9774, 0.7997, 0.0002], ["Ga", 0.246, 0.4753, 0.0095], ["Ga", 0.4825, 0.2787, 0.0139], ["Ga", 0.7297, 0.9305, 0.9877], ["Ga", 0.5354, 0.745, 0.9995], ["Ga", 0.7176, 0.509, 0.9903], ["O", 0.5541, 0.631, 0.8853], ["O", 0.0101, 0.7569, 0.6014], ["Ta", 0.9181, 0.5978, 0.8604], ["Ta", 0.6632, 0.9147, 0.5066], ["Ta", 0.5993, 0.1117, 0.5911], ["O", 0.4235, 0.0918, 0.4905], ["O", 0.2876, 0.9613, 0.6362], ["Si", 0.3795, 0.4191, 0.4894], ["O", 0.1378, 0.2457, 0.8492], ["Ta", 0.1534, 0.8819, 0.5011], ["O", 0.634, 0.2061, 0.9023], ["O", 0.6643, 0.8947, 0.6877], ["O", 0.6629, 0.0377, 0.5424], ["Ta", 0.9858, 0.7147, 0.549], ["O", 0.4113, 0.8184, 0.7528], ["O", 0.0768, 0.1019, 0.9037], ["O", 0.6035, 0.9232, 0.7647], ["O", 0.544, 0.3563, 0.7713], ["Ta", 0.4261, 0.1751, 0.6946], ["O", 0.6676, 0.0213, 0.8587], ["Si", 0.5107, 0.6146, 0.93], ["O", 0.339, 0.913, 0.9749], ["Ta", 0.4417, 0.8955, 0.9348], ["O", 0.6767, 0.2176, 0.6264], ["Si", 0.512, 0.1858, 0.9208], ["O", 0.3576, 0.3652, 0.9982], ["O", 0.4273, 0.2561, 0.8919], ["O", 0.9013, 0.3928, 0.9905], ["O", 0.2306, 0.6672, 0.7656], ["O", 0.6303, 0.5924, 0.5671], ["O", 0.2992, 0.2034, 0.6546], ["O", 0.8775, 0.4703, 0.8282], ["O", 0.5525, 0.1533, 0.727], ["O", 0.6701, 0.8109, 0.8288], ["O", 0.2832, 0.4032, 0.8817], ["O", 0.7454, 0.4423, 0.9419], ["O", 0.6925, 0.1249, 0.7882], ["O", 0.7338, 0.258, 0.7049], ["Ta", 0.6324, 0.663, 0.8378], ["O", 0.094, 0.5061, 0.4654], ["Si", 0.3255, 0.9152, 0.6804], ["O", 0.1925, 0.6372, 0.9049], ["O", 0.0716, 0.9688, 0.4656], ["O", 0.225, 0.8455, 0.7014], ["Ta", 0.3315, 0.1046, 0.615], ["O", 0.601, 0.6193, 0.9683], ["O", 0.1633, 0.7409, 0.5354], ["Ta", 0.3546, 0.3827, 0.7679], ["O", 0.6759, 0.7788, 0.5325], ["O", 0.4452, 0.0991, 0.5697], ["O", 0.5972, 0.6849, 0.7272], ["O", 0.4323, 0.7243, 0.9398], ["O", 0.0899, 0.6758, 0.6722], ["O", 0.9564, 0.4754, 0.9018], ["O", 0.6552, 0.7511, 0.6291], ["Ta", 0.9515, 0.7486, 0.6537], ["O", 0.0879, 0.5588, 0.8331], ["O", 0.9176, 0.2467, 0.8279], ["O", 0.2181, 0.2151, 0.4847], ["O", 0.9803, 0.6959, 0.9002], ["O", 0.6145, 0.2529, 0.5573], ["Ta", 0.1205, 0.5069, 0.7741], ["O", 0.1452, 0.0914, 0.9786], ["O", 0.2174, 0.4297, 0.7397], ["O", 0.2484, 0.1774, 0.5745], ["O", 0.2616, 0.4669, 0.8076], ["O", 0.2315, 0.0001, 0.5261], ["Ta", 0.9919, 0.872, 0.8139], ["O", 0.8477, 0.6334, 0.6519], ["O", 0.6782, 0.5563, 0.797], ["Si", 0.3241, 0.9295, 0.8623], ["O", 0.0505, 0.0357, 0.8152], ["O", 0.652, 0.461, 0.7111], ["Ta", 0.8868, 0.3732, 0.9351], ["Ta", 0.6023, 0.3406, 0.5132], ["O", 0.4855, 0.1101, 0.639], ["Ta", 0.291, 0.2273, 0.8593], ["Ta", 0.6578, 0.3354, 0.6641], ["Ta", 0.0089, 0.1357, 0.8531], ["O", 0.4464, 0.4941, 0.9316], ["O", 0.6604, 0.2556, 0.4739], ["O", 0.055, 0.5677, 0.5402], ["Si", 0.7054, 0.8766, 0.6428], ["O", 0.8487, 0.8435, 0.9773], ["O", 0.4518, 0.8997, 0.877], ["Ta", 0.7566, 0.1005, 0.8991], ["O", 0.3022, 0.5157, 0.5106], ["Ta", 0.3497, 0.7354, 0.7939], ["Ta", 0.6976, 0.9677, 0.8076], ["Ta", 0.345, 0.3693, 0.9395], ["Ta", 0.7287, 0.6227, 0.5206], ["O", 0.7692, 0.8905, 0.4669], ["Ta", 0.1646, 0.595, 0.501], ["O", 0.88, 0.3723, 0.4544], ["O", 0.419, 0.3123, 0.5174], ["O", 0.2581, 0.8777, 0.9007], ["O", 0.3053, 0.0666, 0.8574], ["O", 0.5327, 0.8965, 0.4789], ["O", 0.8518, 0.2344, 0.9091], ["O", 0.5804, 0.8659, 0.9626], ["O", 0.0851, 0.8158, 0.9598], ["O", 0.2446, 0.2298, 0.9259], ["O", 0.6631, 0.6445, 0.4648], ["O", 0.3264, 0.6499, 0.8443], ["O", 0.4774, 0.058, 0.9313], ["O", 0.8841, 0.0424, 0.8699], ["O", 0.5097, 0.47, 0.4842], ["O", 0.507, 0.3146, 0.6715], ["Si", 0.8976, 0.3599, 0.8021], ["O", 0.0702, 0.8614, 0.8623], ["O", 0.1539, 0.7274, 0.4651], ["O", 0.8465, 0.9337, 0.7964], ["O", 0.2984, 0.8667, 0.8209], ["O", 0.8341, 0.6379, 0.5727], ["O", 0.4426, 0.843, 0.6783], ["O", 0.3495, 0.2612, 0.7324], ["O", 0.0376, 0.6101, 0.7446], ["O", 0.7876, 0.3357, 0.7754], ["O", 0.3608, 0.0294, 0.7047], ["O", 0.8413, 0.8672, 0.6408], ["O", 0.7386, 0.0311, 0.9457], ["Ta", 0.1151, 0.7791, 0.9088], ["O", 0.9746, 0.8226, 0.7046], ["O", 0.3343, 0.3888, 0.4469], ["Ta", 0.2276, 0.5428, 0.8617], ["O", 0.4259, 0.5185, 0.7489], ["O", 0.4897, 0.2677, 0.9586], ["Ta", 0.586, 0.5361, 0.7516], ["O", 0.0134, 0.3891, 0.7775], ["O", 0.6916, 0.4671, 0.6329], ["O", 0.0799, 0.8363, 0.772], ["O", 0.2959, 0.8829, 0.4627], ["O", 0.0357, 0.2684, 0.9547], ["Ta", 0.31, 0.1482, 0.5218], ["Si", 0.1259, 0.17, 0.9411], ["O", 0.8747, 0.6698, 0.5052], ["O", 0.7121, 0.4577, 0.5154], ["O", 0.9304, 0.7244, 0.8236], ["O", 0.4984, 0.6675, 0.8025], ["Ta", 0.6618, 0.2495, 0.756], ["O", 0.3547, 0.2731, 0.8122], ["O", 0.2219, 0.4559, 0.9556], ["Ta", 0.5496, 0.8344, 0.7216], ["Ta", 0.7202, 0.6135, 0.6124], ["Ta", 0.1081, 0.7482, 0.7223], ["O", 0.0, 0.8588, 0.526], ["O", 0.7662, 0.6268, 0.8684], ["O", 0.6569, 0.9763, 0.615]]}, "definitions": "The barrier for holes is the channel's valence edge less the insulator's, and that for electrons is the insulator's conduction edge less the channel's. By our own rule, the glass's valence edge passes over one filled level for every 20 anions, which in oxides usually puts it 0.2 to 0.7 eV under the highest, and with nitrogen can put it further. Its conduction edge passes over up to as many empty levels that are spread over fewer than ten atoms.", "run_times": ["r²SCAN and HSE06 on the channel's crystal in our DFT code (8 atoms): 91 s on 16 vCPUs (AMD EPYC).", "melt, quench and vibrations of the glass with PET-MAD, 6 runs (102 atoms): 1,055 to 2,287 s each on 4 vCPUs (AMD EPYC, Intel Xeon).", "r²SCAN relaxation of the glass in our DFT code, 6 runs (102 atoms): 179 to 364 s each on 16 vCPUs (AMD EPYC, Intel Xeon).", "levels of the glass in our DFT code, once with HSE06 and twice with dielectric-dependent PBE0, 6 runs (102 atoms): 189 to 661 s each on 16 vCPUs (AMD EPYC, Intel Xeon).", "melt and quench of the insulator on the channel with PET-MAD, 10 runs (236 atoms): 556 to 1,255 s each on 16 vCPUs (AMD EPYC, Intel Xeon).", "r²SCAN relaxation of the stack in our DFT code, 10 runs (236 atoms): 206 to 521 s each on 16 vCPUs (AMD EPYC, Intel Xeon)."]}